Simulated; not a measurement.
{"film": "Al3Sc", "face": "Al₃Sc(111)", "precursor": "Sc(acac)3", "co_reactants": ["Al(CH3)3", "H2"], "abbreviations": {"Hacac": "acetylacetone (enol), C5H8O2", "acac": "acetylacetonate, C5H7O2"}, "about": "A calculated cycle of thermal atomic layer deposition (ALD), in growth on one face of the film itself, so it says nothing of nucleation on another material. Its values are calculated, and use a measurement only where they say so. The precursor and the process may never have been tried, and volatility wasn't calculated. * marks an adsorbed species, (g) a gas and (s) a solid. Formulas show which atoms are joined, and no multiple bonds.", "caveat": "In rev-vdW-DF2's tests of this slab with Cl, CO and an adatom, a finer k-mesh than the energies' moved an energy of adsorption by up to 0.03 eV (2.3%), a wider cell (where the site was the same) by 0.04 eV (2.8%), and more held layers by 0.11 eV (7.6%), where the percentages are of those energies' mean size.", "series": ["Thermal ALD on Al₃Sc(111) with Al(CH3)3 and then H2, in which the metal's precursor changes", "Thermal ALD on Al₃Sc(111) from Sc(acac)3, in which the co-reactant changes", "Thermal ALD from Sc(acac)3 and Al(CH3)3 and then H2, in which the film or its face changes"], "conditions": "Sc(acac)3 at 10 Pa for 2 s, then Al(CH3)3 at 100 Pa for 10 s, then H2 at 100 Pa for 10 s, each followed by 5 s in vacuum. Single Al(CH3)3 units are in equilibrium with larger molecules, which are taken to land as such units with no barrier.", "method": {"slab": "The slab was cut from the crystal at rev-vdW-DF2's lattice (a = 4.094 Å), and is 7.3 Å thick, with its lowest 50% of atoms held and Al and Sc outermost. In rev-vdW-DF2 it had the lowest surface energy of 9 endings of 5 low-index faces that aren't polar, each in its smallest cell, at chemical potentials midway between those of the film's equilibria with its two neighbouring solids.", "dft": "Plane-wave PAW DFT in our DFT code. Each adsorbed fragment and each step was calculated alone on a slab about 11 to 14 Å wide. Learned potentials proposed poses and paths, and rev-vdW-DF2 gave the structures and the adsorbates' harmonic vibrations. r²SCAN+rVV10, optB88-vdW and RPBE are single points on those. optB88-vdW is close kin to rev-vdW-DF2, so their agreement shows little. RPBE has no dispersion, and can leave a molecule unbound on those structures, which acts as a false barrier to its landing, so its kinetics means little for bulky precursors.", "network": "The steps were listed by rule: the loss of each ligand, the scissions of small fragments, chosen transfers of H and of ligands, and the ways to volatile products. A step outside that list may be faster. A metal complex or silane that any of our cycles doses is taken only in the pose in which it lands, even where a step makes it on the face. Some have a form that is lower by 0.2 to about 2 eV, so such a step can be far too slow. A larger ligand breaks down only by the one or two routes that a rough search with the learned potential PET-MAD found easiest, and takes H in one order. That choice matters: for one Ru precursor, adding other cycles' carbon fragments cut the growth 7 to 600 times, and the precursor's own deposition thousands of times. The co-reactant by itself runs on all this cycle's steps, which depend on the precursor's ligands, so its own deposit, and whether growth counts as self-limited, can differ greatly between cycles on one face.", "rates": "Harmonic transition-state theory, on the adsorbates' own modes less a saddle's lowest, with those under 50 cm⁻¹ raised to that, and ideal gases with their full entropy. There's no tunnelling, and equivalent paths count once. Diffusion and a molecule's landing in its adsorbed state are assumed to have no barrier. An atom joins or leaves a solid, with no barrier, as a bare adatom. On a flat face a lone one usually lies well above the solid, so the last ligand may leave more easily at a real step or island. A metal atom can also do so with one of the face's O, as at a kink, and in a further run with one halogen. Either can give etching, which may or may not be real. Where DFT's layers of a compound film's own elements, or of Al or Zn, gather into islands, atoms also pass straight between those and the solids, which can speed etching as well as growth, though a step's values are a lone adatom's. Other atoms first have to leave theirs.", "simulation": "Our own mean-field rate equations, with 15 sites a nm² and nothing fitted to measurements, ran from the clean face for up to 100 cycles. Residues can go on building up for thousands, so even a growth that isn't marked as still changing may later fall, or stop. By-products never return, one with a metal, Si or B but no C or H leaves no faster than its vapour pressure in that functional allows (where it isn't also a reactant, and the calculated solids and 100 Pa of O2 can make it up; RPBE's is often many powers of ten above the others', and can give false etching), and the face keeps its structure. In a cycle, residues stay on top and block the face, and a solid that their chemical potentials favour is only noted. The precursor was also run by itself, on the steps that all its cycles on this face share, and once more with its metal's carbides, nitrides, oxides and phosphides free to grow and one atomic layer of the film within reach. Any carbon of its own can also become graphite, with no barrier, in a third such run, and in no other. In those three its own O, and its N except on a nitride, are crowded as its other fragments are. No other solid has a surface of its own, so the model can miss the growth of an oxide that ends a real window. The cycles ended sooner only where they repeated exactly, or were very slow to integrate. Any others are marked as still changing if their deposit varied by over 5% plus 0.005 atoms a nm² in the last 30, unless they swing. A swing's mean can depend on the time steps. The metal and each calculated compound of the film's two elements can grow, with no barrier to nucleation or to mixing, though a bare metal atom reaches a compound only through its pure solid, and one atomic layer of the earlier film can react in each cycle, or in the whole of a reactant's run by itself. Many windows rest on that depth. Bare foreign adatoms that are under 1e-20 a site name no solid, unless the face also holds islands of them, or bare carbon chains.", "crowding": "A fragment's binding weakens as in DFT's layers of it, or of one with the same two or more atoms other than H, and steeply beyond the densest, which a small cell can make too sharp for a large ligand. Any other, and NH3, is raised by the layer's spreading pressure times its van der Waals footprint, and if it's volatile by at most its binding. Any attraction in DFT's layers is left out, unless single atoms gather into islands. A gas with a calculated vapour pressure counts as volatile above 1e-4 Pa, a sharp switch that can itself start or stop the growth. Only this cycle's own layers lend their curves, so another cycle on this face may crowd the same fragment differently. A molecule that may lie on top of the layer takes almost no room, so one that evaporates slowly can pile up past a layer. A metal complex's saddle is raised as its reactants are, and any other by the mean of its two sides. There are no hydrogen bonds between unlike species, so NH3 and H2O are hindered too much. In 5678 of our rev-vdW-DF2 calculations of a fragment or a saddle in a layer of another, made after this rule was chosen, the mean rise was 0.52 eV, and 0.80 eV by this rule, whose mean error was 0.50 eV (77% of the rises' mean size). 40% of those layers were of O, CO, Cl or F, and 75% on pure metals. A full layer can jam, since a step's products need their whole size in it, which can give a false lack of growth. Growth can be very sensitive to those sizes: making one residue 7% smaller cut one cycle's a hundredfold, and giving fragments that differ only in H their own sizes, in place of one, moved some onsets by over 200 K, in several functionals alike. The model also assumes that H crowds only H, that bare metal atoms crowd only each other, that a co-reactant's own O, N, halogen, Si, B, Al or Zn species crowd only each other (but for O beside a halide or oxide precursor), and that all the rest crowd each other. In DFT's layers those groups do crowd each other. The assumption stands in for a real layer's defects and for reactions on top of it, so the groups' amounts can add up to more than a real face holds. One further run has a single group. Where a layer was calculated in two cells, and its lone fragment binds more strongly in the wider one than in the narrower, that gain is left out, as is any smaller repulsion."}, "checks_against_measurements": ["This model missed our pass mark against published processes (70% of each outcome right, and temperatures within 50 K, better than guessing their median and 75% in order). So did an earlier version, whose cases guided its changes. It ran at its own doses, on flat faces, and is fitted to no case, but wasn't built blind to any. Growth counted, self-limited or not, at any temperature that the paper tried, unless one foreign solid stayed favoured. The figures are rev-vdW-DF2's. Its new cases are too few for a pass. Of 6 processes that grew the metal, it grew it in 3, but all of those are just old cases with one more dose. In 6 that grew an oxide or a nitride, it grew no metal, but nothing else either. For 7 precursors, its temperatures of decomposition were a mean 219 K from the published ones (42% of the absolute temperature; +162 K with its sign), or 120 K (23%; +40 K) if their carbon can become graphite, against 85 K for guessing their median. Many of the published ones are only upper bounds, and one is disputed. On the old cases, which are no test of the changes, it grew the metal in 19 of the 24 that did (RPBE in 4, and rev-vdW-DF2 in 2 if every adsorbate crowds every other), and wrongly in 3 of the 11 that didn't. It was off by 78 K (16%; +58 K) in 18 lowest reported temperatures of growth, against 47 K for guessing, and by 267 K (50%; +255 K) in 8 of decomposition, or 126 K (24%; +37 K) with graphite, against 86 K. Temperatures outside 50 to 650 °C count as those ends, and without graphite 9 of the 15 precursors didn't decompose below 650 °C. Most of the processes that grew the metal burn the ligands of Ru, Rh or Ir, and none confirms the model's growth from a chloride, or of a silicide or an aluminide.", "Against the tabulated enthalpies of 26 whole reactions of 12 precursors (halides, carbonyls and RuO₄), for each molecule of precursor, the mean absolute error was 1.57 eV (47% of the mean size) in rev-vdW-DF2, 1.59 (47%) in r²SCAN+rVV10, 1.94 (57%) in optB88-vdW and 1.76 (52%) in RPBE. Every one was too far uphill in every method, so the methods' spread doesn't show this error. VASP repeated three of them in all but RPBE, and was a further 0.05 to 0.36 eV uphill (2% to 13% of the error). In rev-vdW-DF2, 93 differences between them of over 0.3 eV (5.1 on average) were 15% off, and 95% had the right sign. So rev-vdW-DF2 missed our pass mark (0.5 eV and 15%). For 3 that burn two precursors' ligands, the mean absolute error was 5.53 eV (8.9% of the mean size) in rev-vdW-DF2, 4.46 (7.1%) in r²SCAN+rVV10, 5.67 (9.1%) in optB88-vdW and 4.88 (7.8%) in RPBE. So rev-vdW-DF2 missed our pass mark (the same).", "Against 15 barriers of small molecules on Ru, Rh, Ir and NiAl, derived from measurements (three are those of functionals that match molecular beams, one of them RPBE), the mean absolute error was 0.41 eV (46% of the mean size) in rev-vdW-DF2, 0.50 (55%) in r²SCAN+rVV10, 0.35 (39%) in optB88-vdW and 0.16 (18%) in RPBE. On average rev-vdW-DF2 put the 7 from the gas 0.56 eV (77%) too low, the 5 splittings on the surface 0.29 eV (31%) too low and the 3 recombinations 0.28 eV (22%) too high. In rev-vdW-DF2, 29 differences between them of over 0.2 eV (0.87 on average) were 58% off, and 86% had the right sign. So rev-vdW-DF2 missed our pass mark (0.2 eV and 25%, with differences under 50% off and 85% right in sign). RPBE met it. Trends between faces are barely tested. No measured case had a halogen, a precursor or a large ligand, or was on Mo or a silicide.", "Against 9 binding energies of H, O and small molecules on Ru, Rh and Ir, derived from measurements, the mean absolute error was 0.33 eV (29% of the mean size) in rev-vdW-DF2, 0.49 (43%) in r²SCAN+rVV10, 0.33 (29%) in optB88-vdW and 0.29 (25%) in RPBE. In rev-vdW-DF2, all of them were too strong. RPBE's error is mostly that of NH₃ and two alkanes, which it binds too weakly or not at all. In rev-vdW-DF2, 7 differences between them of over 0.2 eV (0.61 on average) were 25% off, and 100% had the right sign. So rev-vdW-DF2 missed our pass mark (0.2 eV and 25%, with differences under 50% off and 85% right in sign). Trends between faces are barely tested. No measured case had a halogen, a precursor or a large ligand, or was on Mo or a compound."], "this_network": {"fragments": 68, "steps": {"with a saddle": 99, "with no saddle on their lowest proposed path": 3}, "layers": 14}, "how_steps_are_given": "Each functional's list is the reaction energy and the barrier (electronic, in eV), and log10 of the rate constant per second at 200, 300 and 400 °C. All are for the bare face, and count from reactants that lie apart, so crowding changes them. A rate is the constant times each reactant's coverage, and a landing's is for one site at its dose's pressure. The bonds and the prefactor are rev-vdW-DF2's, and the prefactor goes with the electronic barrier at 300 °C. The lists of fastest steps rank only scissions, chosen transfers and desorption, and not additions or most other reverse steps, which may be faster.", "cycle": {"simulation": "rev-vdW-DF2's at 400 °C", "outcome": "the cycles deposit an excess of the co-reactant's metal, with solid Al2O3 favoured; the co-reactant by itself, from the clean face, goes on depositing its own metal", "route": "A closed route for one unit of film, which doesn't run at any useful rate. It's pieced together from the commonest steps in any of that simulation's cycles, with a preference for taking up a co-reactant and for ordinary by-products. On balance this route takes up no H2.", "net": {"reaction": "Sc(acac)3(g) + 6 Al(CH3)3(g) → Al3Sc(s) + 3 Al(acac)(CH3)2(g) + 4 CH3CCH(g) + 10 H2(g)", "electronic energy, and free energy at 200, 300 and 400 °C with each gas at 1 bar, in eV": {"rev-vdW-DF2": [9.31, 2.92, 1.92, 0.9], "r²SCAN+rVV10": [10.44, 4.04, 3.04, 2.03], "optB88-vdW": [9.7, 3.3, 2.3, 1.28], "RPBE": [9.81, 3.42, 2.42, 1.4]}, "agreement": "The functionals agree on the sign at 300 °C, where they differ by up to 1.12 eV, or 46% of its mean size.", "by_other_methods": {"about": "Enthalpy at 298 K, partly from measurement. The gases and the solid's free atoms are in each method, in Gaussians, with rev-vdW-DF2's vibrations. The atoms condense by their elements' measured enthalpies of sublimation (CRC Handbook, 2000), and a compound forms from its elements in rev-vdW-DF2. It has no spin–orbit coupling, whose lowering of a heavy atom would put deposition further downhill. No rate or simulation uses it. Against the tabulated enthalpies of 12 reductions of gaseous halides and oxides by H₂, the mean absolute error was 0.46 eV (20% of the mean size) in ωB97M-V, 0.55 (23%) in ωB97M(2) and 0.35 (15%) in CCSD(T). So ωB97M-V missed our pass mark (0.5 eV and 15%). On the 26 reactions by which the slabs' methods were checked, the mean absolute error was 0.72 eV (21% of the mean size) in ωB97M-V, 0.85 (25%) in ωB97M(2) and 0.32 (9.4%) in CCSD(T). On the 3 that burn ligands, the mean absolute error was 1.68 eV (2.7% of the mean size) in ωB97M-V, 1.68 (2.7%) in ωB97M(2) and 0.32 (2.1%) in CCSD(T) (on the 1 that gave a value). No scored case had Rh or Ir.", "enthalpy_at_25_°C_eV": {"ωB97M-V": 8.86, "ωB97M(2)": 8.71}}}, "doses": [{"dose": "Sc(acac)3", "sum": "2 Al(s) + Sc(acac)3(g) → 2 Al(acac)* + Sc(CH3C(O)CHC(CH2)O)* + 1/2 H2(g)", "steps": [{"step": "Sc(acac)3(g) → Sc(acac)3*", "rev-vdW-DF2": [-2.92, 0.0, 3.6, 3.6, 3.6], "r²SCAN+rVV10": [-3.1, 0.0, 3.6, 3.6, 3.6], "optB88-vdW": [-3.14, 0.0, 3.6, 3.6, 3.6], "RPBE": [0.71, 0.71, -13.2, -11.9, -10.9]}, {"step": "Sc(acac)3* → Sc(acac)2* + acac*", "note": "Its top is the highest of several saddles.", "rev-vdW-DF2": [0.02, 0.54, 7.2, 8.2, 8.9], "r²SCAN+rVV10": [0.1, 0.72, 5.4, 6.7, 7.6], "optB88-vdW": [0.08, 0.58, 6.9, 7.9, 8.7], "RPBE": [0.12, 0.24, 10.4, 10.9, 11.2], "bonds_at_the_saddle": "Sc–O 3.33 Å", "log10_prefactor": 13.0}, {"step": "Sc(acac)2* → Sc(acac)* + acac*", "rev-vdW-DF2": [0.62, 0.76, 5.5, 7.0, 8.0], "r²SCAN+rVV10": [0.66, 0.83, 4.8, 6.4, 7.5], "optB88-vdW": [0.67, 0.76, 5.5, 7.0, 8.0], "RPBE": [-0.34, 0.06, 13.0, 13.1, 13.1], "bonds_at_the_saddle": "Sc–C 3.26 Å", "log10_prefactor": 13.7}, {"step": "Sc(acac)* → Sc(CH3C(O)CHC(CH2)O)* + H*", "rev-vdW-DF2": [-0.04, 0.79, 5.6, 6.8, 7.6], "r²SCAN+rVV10": [-0.03, 0.86, 4.8, 6.2, 7.1], "optB88-vdW": [-0.05, 0.79, 5.6, 6.8, 7.6], "RPBE": [0.51, 1.2, 1.2, 3.2, 4.6], "bonds_at_the_saddle": "C–H 1.49 Å", "log10_prefactor": 13.8}, {"step": "Al(s) → Al*", "times": "2", "reaction_energy_eV": {"rev-vdW-DF2": 0.05, "r²SCAN+rVV10": 0.04, "optB88-vdW": -0.02, "RPBE": 0.1}}, {"step": "Al* + acac* → Al(acac)*", "times": "2", "note": "Its top is the highest of several saddles.", "rev-vdW-DF2": [0.1, 0.86, 3.0, 4.5, 5.6], "r²SCAN+rVV10": [0.09, 1.14, 0.0, 2.1, 3.5], "optB88-vdW": [0.13, 0.85, 3.1, 4.6, 5.7], "RPBE": [-0.4, 1.3, -1.6, 0.7, 2.4], "bonds_at_the_saddle": "Al–C 3.24 Å", "log10_prefactor": 12.1}, {"step": "2 H* → H2*", "times": "1/2", "note": "Its top is the highest of several saddles.", "rev-vdW-DF2": [0.59, 1.05, 2.3, 4.3, 5.6], "r²SCAN+rVV10": [0.71, 1.14, 1.3, 3.5, 4.9], "optB88-vdW": [0.6, 1.1, 1.8, 3.8, 5.2], "RPBE": [0.52, 1.03, 2.5, 4.4, 5.8], "bonds_at_the_saddle": "H–H 1.01 Å", "log10_prefactor": 13.5}, {"step": "H2* → H2(g)", "times": "1/2", "rev-vdW-DF2": [0.28, 0.28, 11.8, 12.1, 12.3], "r²SCAN+rVV10": [0.3, 0.3, 11.5, 11.9, 12.2], "optB88-vdW": [0.27, 0.27, 11.9, 12.2, 12.4], "RPBE": [0.09, 0.09, 13.0, 13.1, 13.1], "log10_prefactor": 14.6}]}, {"dose": "Al(CH3)3", "sum": "20/3 Al(s) + 2 Al(acac)* + Sc(CH3C(O)CHC(CH2)O)* + 6 Al(CH3)3(g) + 3 Al* → Al3Sc(s) + 3 Al(acac)(CH3)2(g) + 35/3 Al(CH3)* + 1/6 C2*", "steps": [{"step": "Al(CH3)3(g) → Al(CH3)3*", "times": "6", "rev-vdW-DF2": [-1.07, 0.0, 5.0, 4.9, 4.9], "r²SCAN+rVV10": [-1.15, 0.0, 5.0, 4.9, 4.9], "optB88-vdW": [-1.11, 0.0, 5.0, 4.9, 4.9], "RPBE": [-0.2, 0.0, 1.9, 1.7, 1.6]}, {"step": "Al(CH3)3* → Al(CH3)2* + CH3*", "times": "6", "rev-vdW-DF2": [-0.35, 0.21, 9.8, 10.2, 10.4], "r²SCAN+rVV10": [-0.42, 0.16, 10.3, 10.6, 10.8], "optB88-vdW": [-0.3, 0.25, 9.4, 9.8, 10.1], "RPBE": [-0.28, 0.3, 8.8, 9.4, 9.8], "bonds_at_the_saddle": "Al–C 2.40 Å", "log10_prefactor": 12.0}, {"step": "Al(CH3)2* → Al(CH3)* + CH3*", "times": "6", "rev-vdW-DF2": [0.06, 0.84, 3.7, 5.2, 6.3], "r²SCAN+rVV10": [-0.02, 0.79, 4.1, 5.6, 6.6], "optB88-vdW": [0.08, 0.87, 3.3, 4.9, 6.0], "RPBE": [0.09, 0.89, 3.2, 4.8, 5.9], "bonds_at_the_saddle": "Al–C 2.23 Å", "log10_prefactor": 12.6}, {"step": "Al(acac)* + CH3* → Al(acac)(CH3)*", "times": "2", "rev-vdW-DF2": [-0.5, 0.6, 6.5, 7.6, 8.4], "r²SCAN+rVV10": [-0.47, 0.64, 6.1, 7.3, 8.1], "optB88-vdW": [-0.61, 0.59, 6.6, 7.7, 8.4], "RPBE": [0.05, 0.7, 5.5, 6.8, 7.7], "bonds_at_the_saddle": "Al–C 2.36 Å", "log10_prefactor": 12.9}, {"step": "CH3* → CH2* + H*", "times": "1/3", "rev-vdW-DF2": [-0.32, 0.99, 3.8, 5.4, 6.5], "r²SCAN+rVV10": [-0.38, 1.02, 3.5, 5.1, 6.3], "optB88-vdW": [-0.34, 1.04, 3.2, 4.9, 6.1], "RPBE": [-0.17, 1.11, 2.5, 4.3, 5.6], "bonds_at_the_saddle": "C–H 1.59 Å", "log10_prefactor": 14.1}, {"step": "CH2* → CH* + H*", "times": "1/3", "rev-vdW-DF2": [0.47, 1.29, 1.1, 3.2, 4.7], "r²SCAN+rVV10": [0.41, 1.38, 0.0, 2.3, 4.0], "optB88-vdW": [0.41, 1.29, 1.0, 3.2, 4.7], "RPBE": [0.58, 1.33, 0.6, 2.8, 4.4], "bonds_at_the_saddle": "C–H 1.71 Å", "log10_prefactor": 14.5}, {"step": "Al(s) → Al*", "times": "20/3", "values": "as above"}, {"step": "Al* + CH3* → Al(CH3)*", "times": "20/3", "rev-vdW-DF2": [-0.27, 0.94, 4.8, 6.4, 7.6], "r²SCAN+rVV10": [-0.29, 1.08, 3.3, 5.3, 6.6], "optB88-vdW": [-0.29, 0.91, 5.1, 6.7, 7.9], "RPBE": [-0.53, 0.86, 5.6, 7.2, 8.3], "bonds_at_the_saddle": "Al–C 3.01 Å", "log10_prefactor": 14.7}, {"step": "2 CH* → C2H2*", "times": "1/6", "rev-vdW-DF2": [-0.45, 0.61, 6.1, 7.3, 8.1], "r²SCAN+rVV10": [-0.24, 0.81, 3.9, 5.5, 6.5], "optB88-vdW": [-0.34, 0.67, 5.4, 6.7, 7.6], "RPBE": [-0.64, 0.54, 6.8, 7.9, 8.6], "bonds_at_the_saddle": "C–C 2.39 Å", "log10_prefactor": 12.6}, {"step": "C2H2* → CHC* + H*", "times": "1/6", "rev-vdW-DF2": [0.38, 1.45, -0.4, 2.0, 3.7], "r²SCAN+rVV10": [0.25, 1.52, -1.2, 1.4, 3.2], "optB88-vdW": [0.35, 1.47, -0.7, 1.8, 3.5], "RPBE": [0.59, 1.52, -1.3, 1.3, 3.1], "bonds_at_the_saddle": "C–H 1.57 Å", "log10_prefactor": 14.7}, {"step": "CHC* → C2* + H*", "times": "1/6", "rev-vdW-DF2": [-0.21, 0.88, 5.0, 6.4, 7.5], "r²SCAN+rVV10": [-0.19, 1.01, 3.7, 5.4, 6.5], "optB88-vdW": [-0.26, 0.89, 4.9, 6.4, 7.4], "RPBE": [-0.07, 0.99, 3.9, 5.5, 6.7], "bonds_at_the_saddle": "C–H 1.58 Å", "log10_prefactor": 14.2}, {"step": "Sc(CH3C(O)CHC(CH2)O)* + H* → Sc(acac)*", "rev-vdW-DF2": [0.04, 0.83, 4.1, 5.6, 6.7], "r²SCAN+rVV10": [0.03, 0.89, 3.4, 5.1, 6.3], "optB88-vdW": [0.05, 0.84, 3.9, 5.5, 6.6], "RPBE": [-0.51, 0.69, 5.5, 6.8, 7.7], "bonds_at_the_saddle": "C–H 1.49 Å", "log10_prefactor": 12.9}, {"step": "Sc(acac)* → Sc* + acac*", "rev-vdW-DF2": [1.34, 1.82, -6.4, -3.1, -0.8], "r²SCAN+rVV10": [1.44, 2.01, -8.4, -4.8, -2.2], "optB88-vdW": [1.34, 1.81, -6.2, -3.0, -0.6], "RPBE": [1.9, 2.52, -13.9, -9.2, -6.0], "bonds_at_the_saddle": "Sc–C 3.76 Å", "log10_prefactor": 12.9}, {"step": "Al(CH3)* + acac* → Al(acac)(CH3)*", "note": "Its top is the highest of several saddles.", "rev-vdW-DF2": [-0.13, 0.34, 7.7, 8.2, 8.6], "r²SCAN+rVV10": [-0.09, 0.4, 7.1, 7.7, 8.2], "optB88-vdW": [-0.2, 0.31, 8.0, 8.5, 8.9], "RPBE": [0.18, 0.72, 3.6, 4.9, 5.8], "bonds_at_the_saddle": "Al–O 1.82 Å", "log10_prefactor": 11.2}, {"step": "Al(acac)(CH3)* + CH3* → Al(acac)(CH3)2*", "times": "3", "rev-vdW-DF2": [0.04, 0.95, 3.4, 5.2, 6.4], "r²SCAN+rVV10": [0.05, 1.05, 2.4, 4.3, 5.7], "optB88-vdW": [0.0, 0.94, 3.5, 5.3, 6.5], "RPBE": [0.18, 0.94, 3.5, 5.3, 6.5], "bonds_at_the_saddle": "Al–C 2.94 Å", "log10_prefactor": 13.5}, {"step": "Al(acac)(CH3)2* → Al(acac)(CH3)2(g)", "times": "3", "rev-vdW-DF2": [1.51, 1.51, 4.1, 6.9, 8.8], "r²SCAN+rVV10": [1.59, 1.59, 3.2, 6.1, 8.2], "optB88-vdW": [1.64, 1.64, 2.7, 5.7, 7.8], "RPBE": [-0.57, 0.0, 13.0, 13.1, 13.1], "log10_prefactor": 20.1}, {"step": "Sc* → Sc(s)", "reaction_energy_eV": {"rev-vdW-DF2": -0.43, "r²SCAN+rVV10": -0.4, "optB88-vdW": -0.45, "RPBE": -0.41}}, {"step": "1/3 Sc(s) + Al* → 1/3 Al3Sc(s)", "times": "3", "reaction_energy_eV": {"rev-vdW-DF2": -0.69, "r²SCAN+rVV10": -0.7, "optB88-vdW": -0.63, "RPBE": -0.69}}]}, {"dose": "H2", "sum": "35/3 Al(CH3)* + 1/6 C2* → 26/3 Al(s) + 3 Al* + 4 CH3CCH(g) + 19/2 H2(g)", "steps": [{"step": "Al(CH3)* → Al* + CH3*", "times": "35/3", "rev-vdW-DF2": [0.27, 1.21, 1.0, 3.1, 4.7], "r²SCAN+rVV10": [0.29, 1.36, -0.7, 1.8, 3.5], "optB88-vdW": [0.29, 1.19, 1.2, 3.3, 4.8], "RPBE": [0.53, 1.39, -0.9, 1.6, 3.3], "bonds_at_the_saddle": "Al–C 3.01 Å", "log10_prefactor": 13.8}, {"step": "CH3* → CH2* + H*", "times": "35/3", "values": "as above"}, {"step": "CH2* → CH* + H*", "times": "35/3", "values": "as above"}, {"step": "2 CH* → C2H2*", "times": "23/6", "values": "as above"}, {"step": "C2H2* → CHC* + H*", "times": "23/6", "values": "as above"}, {"step": "C2* + H* → CHC*", "times": "1/6", "rev-vdW-DF2": [0.21, 1.09, 1.6, 3.6, 5.0], "r²SCAN+rVV10": [0.19, 1.19, 0.6, 2.8, 4.3], "optB88-vdW": [0.26, 1.14, 1.1, 3.2, 4.7], "RPBE": [0.07, 1.06, 1.9, 3.9, 5.3], "bonds_at_the_saddle": "C–H 1.58 Å", "log10_prefactor": 13.2}, {"step": "CHC* + H* → CH2C*", "times": "4", "rev-vdW-DF2": [-0.2, 0.81, 4.9, 6.5, 7.6], "r²SCAN+rVV10": [-0.03, 0.98, 3.1, 5.0, 6.3], "optB88-vdW": [-0.19, 0.87, 4.3, 5.9, 7.1], "RPBE": [-0.46, 0.67, 6.5, 7.8, 8.7], "bonds_at_the_saddle": "C–H 1.57 Å", "log10_prefactor": 13.6}, {"step": "CH2C* + CH* → CH2CCH*", "times": "4", "rev-vdW-DF2": [-0.32, 0.65, 5.8, 7.0, 7.8], "r²SCAN+rVV10": [-0.22, 0.78, 4.4, 5.8, 6.8], "optB88-vdW": [-0.2, 0.71, 5.1, 6.5, 7.4], "RPBE": [-0.33, 0.66, 5.6, 6.8, 7.7], "bonds_at_the_saddle": "C–C 2.11 Å", "log10_prefactor": 12.7}, {"step": "CH2CCH* + H* → CH3CCH*", "times": "4", "rev-vdW-DF2": [-0.27, 0.73, 5.5, 6.9, 7.8], "r²SCAN+rVV10": [-0.25, 0.82, 4.6, 6.1, 7.2], "optB88-vdW": [-0.28, 0.76, 5.2, 6.6, 7.6], "RPBE": [-0.5, 0.7, 5.8, 7.1, 8.0], "bonds_at_the_saddle": "C–H 1.71 Å", "log10_prefactor": 13.3}, {"step": "CH3CCH* → CH3CCH(g)", "times": "4", "rev-vdW-DF2": [2.22, 2.22, -5.9, -1.9, 0.8], "r²SCAN+rVV10": [2.37, 2.37, -7.5, -3.2, -0.3], "optB88-vdW": [2.24, 2.24, -6.1, -2.1, 0.7], "RPBE": [1.42, 1.42, 2.5, 5.1, 6.8], "log10_prefactor": 17.6}, {"step": "2 H* → H2*", "times": "19/2", "values": "as above"}, {"step": "H2* → H2(g)", "times": "19/2", "values": "as above"}, {"step": "Al* → Al(s)", "times": "26/3", "reaction_energy_eV": {"rev-vdW-DF2": -0.05, "r²SCAN+rVV10": -0.04, "optB88-vdW": 0.02, "RPBE": -0.1}}]}]}, "competing_reactions": {"fastest_steps_of_each_reactant_and_ligand": {"Sc(acac)3*": [{"step": "Sc(acac)3* → Sc(acac)2* + acac*", "values": "as above"}, {"step": "Sc(acac)3* → Sc(CH3C(O)CHC(CH2)O)(acac)2* + H*", "rev-vdW-DF2": [-0.19, 0.7, 5.9, 6.9, 7.6], "r²SCAN+rVV10": [-0.2, 0.69, 6.0, 7.0, 7.7], "optB88-vdW": [-0.16, 0.7, 5.8, 6.8, 7.6], "RPBE": [0.25, 1.12, 1.3, 3.1, 4.4], "bonds_at_the_saddle": "C–H 1.56 Å", "log10_prefactor": 13.0}, {"step": "Sc(acac)3* → Sc(acac)3(g)", "rev-vdW-DF2": [2.92, 2.92, -8.9, -3.4, 0.4], "r²SCAN+rVV10": [3.1, 3.1, -10.8, -5.0, -1.0], "optB88-vdW": [3.14, 3.14, -11.2, -5.3, -1.2], "RPBE": [-0.71, 0.0, 13.0, 13.1, 13.1], "log10_prefactor": 22.3}], "Al(CH3)3*": [{"step": "Al(CH3)3* → Al(CH3)2* + CH3*", "values": "as above"}, {"step": "Al(CH3)3* → Al(CH3)3(g)", "rev-vdW-DF2": [1.07, 1.07, 6.8, 8.6, 9.9], "r²SCAN+rVV10": [1.15, 1.15, 5.9, 7.9, 9.3], "optB88-vdW": [1.11, 1.11, 6.4, 8.3, 9.6], "RPBE": [0.2, 0.2, 13.0, 13.1, 13.1], "log10_prefactor": 18.1}], "H2*": [{"step": "H2* → H2(g)", "values": "as above"}, {"step": "H2* → 2 H*", "note": "Its top is the highest of several saddles.", "rev-vdW-DF2": [-0.59, 0.46, 8.2, 8.9, 9.3], "r²SCAN+rVV10": [-0.71, 0.43, 8.6, 9.2, 9.6], "optB88-vdW": [-0.6, 0.5, 7.8, 8.5, 9.1], "RPBE": [-0.52, 0.52, 7.7, 8.4, 8.9], "bonds_at_the_saddle": "H–H 1.01 Å", "log10_prefactor": 12.9}], "acac*": [{"step": "acac* → CH3CCHC(CH3)O* + O*", "rev-vdW-DF2": [-1.69, 0.28, 9.7, 10.2, 10.5], "r²SCAN+rVV10": [-1.82, 0.28, 9.8, 10.2, 10.5], "optB88-vdW": [-1.75, 0.25, 10.0, 10.4, 10.7], "RPBE": [-1.32, 0.64, 5.9, 7.0, 7.8], "bonds_at_the_saddle": "C–O 1.76 Å", "log10_prefactor": 12.6}, {"step": "acac* → CH3C(O)CHC(CH2)O* + H*", "rev-vdW-DF2": [-0.06, 0.77, 5.8, 7.0, 7.8], "r²SCAN+rVV10": [-0.15, 0.78, 5.7, 6.9, 7.7], "optB88-vdW": [-0.1, 0.81, 5.5, 6.7, 7.5], "RPBE": [0.2, 1.09, 2.4, 4.2, 5.4], "bonds_at_the_saddle": "C–H 1.53 Å", "log10_prefactor": 13.8}], "CH3*": [{"step": "CH3* → CH2* + H*", "values": "as above"}, {"step": "CH3* → CH3(g)", "rev-vdW-DF2": [2.17, 2.17, -5.7, -1.9, 0.8], "r²SCAN+rVV10": [2.07, 2.07, -4.6, -1.0, 1.6], "optB88-vdW": [2.15, 2.15, -5.4, -1.6, 1.0], "RPBE": [1.66, 1.66, -0.2, 2.7, 4.6], "log10_prefactor": 17.2}]}, "the_precursor_alone": {"about": "One dose and purge of the precursor on the clean face at 400 °C, in rev-vdW-DF2's simulation.", "gases_given_off_less_taken_up_per_nm2": {"H2(g)": 6.0, "Sc(acac)3(g)": -0.8, "CH3CCH(g)": 0.45, "C2H2(g)": 0.23, "CH3C(O)CHCCH2(g)": 0.0056}, "left_on_each_nm2": {"O*": 4.0, "C2*": 3.9, "C*": 0.48, "Sc(acac)*": 0.26, "Al*": 0.13, "Al(acac)*": 0.077}, "one_of_its_routes": "Sc(acac)3(g) → Sc(acac)* + 2 CH3CCH(g) + 3 H2(g) + 2 C2* + 4 O*", "steps": [{"step": "Sc(acac)3(g) → Sc(acac)3*", "values": "as above"}, {"step": "Sc(acac)3* → Sc(acac)2* + acac*", "values": "as above"}, {"step": "Sc(acac)2* → Sc(acac)* + acac*", "values": "as above"}, {"step": "acac* → CH3CCHC(CH3)O* + O*", "times": "2", "values": "as above"}, {"step": "CH3CCHC(CH3)O* → CH3CCHCCH3* + O*", "times": "2", "rev-vdW-DF2": [-1.7, 0.58, 7.4, 8.4, 9.1], "r²SCAN+rVV10": [-1.81, 0.58, 7.4, 8.4, 9.1], "optB88-vdW": [-1.76, 0.55, 7.7, 8.7, 9.3], "RPBE": [-1.49, 0.68, 6.3, 7.5, 8.4], "bonds_at_the_saddle": "C–O 1.81 Å", "log10_prefactor": 13.5}, {"step": "CH3CCHCCH3* → CH3CCHCCH2* + H*", "times": "2", "rev-vdW-DF2": [0.43, 0.95, 4.1, 5.6, 6.7], "r²SCAN+rVV10": [0.46, 1.02, 3.3, 4.9, 6.1], "optB88-vdW": [0.4, 0.95, 4.0, 5.6, 6.6], "RPBE": [0.52, 1.03, 3.2, 4.9, 6.1], "bonds_at_the_saddle": "C–H 1.73 Å", "log10_prefactor": 13.9}, {"step": "CH3CCHCCH2* → CH2CCHCCH2* + H*", "times": "2", "rev-vdW-DF2": [0.25, 0.86, 5.3, 6.6, 7.6], "r²SCAN+rVV10": [0.2, 0.91, 4.8, 6.2, 7.2], "optB88-vdW": [0.24, 0.88, 5.0, 6.4, 7.4], "RPBE": [0.31, 0.92, 4.6, 6.1, 7.1], "bonds_at_the_saddle": "C–H 1.65 Å", "log10_prefactor": 14.2}, {"step": "CH2CCHCCH2* → CH2CCH* + CH2C*", "times": "2", "rev-vdW-DF2": [0.2, 1.09, 2.6, 4.6, 5.9], "r²SCAN+rVV10": [0.21, 1.2, 1.5, 3.7, 5.2], "optB88-vdW": [0.11, 1.05, 3.1, 5.0, 6.3], "RPBE": [0.19, 1.18, 1.8, 3.9, 5.3], "bonds_at_the_saddle": "C–C 2.13 Å", "log10_prefactor": 14.2}, {"step": "CH2C* → CHC* + H*", "times": "2", "rev-vdW-DF2": [0.2, 1.01, 3.8, 5.5, 6.6], "r²SCAN+rVV10": [0.03, 1.01, 3.8, 5.4, 6.6], "optB88-vdW": [0.19, 1.06, 3.3, 5.0, 6.2], "RPBE": [0.46, 1.13, 2.6, 4.4, 5.7], "bonds_at_the_saddle": "C–H 1.57 Å", "log10_prefactor": 14.4}, {"step": "CHC* → C2* + H*", "times": "2", "values": "as above"}, {"step": "CH2CCH* + H* → CH3CCH*", "times": "2", "values": "as above"}, {"step": "CH3CCH* → CH3CCH(g)", "times": "2", "values": "as above"}, {"step": "2 H* → H2*", "times": "3", "values": "as above"}, {"step": "H2* → H2(g)", "times": "3", "values": "as above"}]}, "by_thermodynamics": {"about": "Each reactant's most favourable overall reaction by itself or with the film, whatever its rate, among the calculated solids and this network's gases, by rev-vdW-DF2's free energy at 300 °C.", "Sc(acac)3": {"reaction": "20/3 Al3Sc(s) + Sc(acac)3(g) → 5 Al4C3(s) + 2 Sc2O3(s) + 11/3 ScH2(s) + 41/6 H2(g)", "electronic energy, and free energy at 200, 300 and 400 °C with each gas at 1 bar, in eV": {"rev-vdW-DF2": [-19.54, -23.54, -23.83, -24.15], "r²SCAN+rVV10": [-22.09, -26.09, -26.38, -26.7], "optB88-vdW": [-23.13, -27.12, -27.42, -27.74], "RPBE": [-10.64, -14.64, -14.93, -15.25]}, "agreement": "The functionals agree on the sign at 300 °C, where they differ by up to 12.49 eV, or 54% of its mean size."}, "Al(CH3)3": {"reaction": "Al3Sc(s) + Al(CH3)3(g) → Al4C3(s) + ScH2(s) + 7/2 H2(g)", "electronic energy, and free energy at 200, 300 and 400 °C with each gas at 1 bar, in eV": {"rev-vdW-DF2": [-0.55, -2.01, -2.15, -2.3], "r²SCAN+rVV10": [-0.65, -2.11, -2.25, -2.4], "optB88-vdW": [-0.97, -2.43, -2.57, -2.72], "RPBE": [1.2, -0.26, -0.4, -0.55]}, "agreement": "The functionals agree on the sign at 300 °C, where they differ by up to 2.17 eV, or 118% of its mean size."}, "H2": "none"}, "decomposition_in_the_gas": {"method": "Single points in Gaussian bases in our DFT code, on PBE0-D3(BJ) structures, for the single steps that a search with the learned potential OrbMol-v2 found likeliest. Saddles have transition-state theory's rates, and bonds that break without one a ceiling, from rejoining at every collision. The rates are for 10 Pa of the vapour in 100 Pa of N2, and are forward ones alone, so less is lost where the products rejoin. Surfaces, chains and routes of several steps aren't counted, and can be far faster. Against 5 measured rates of silanes' and aluminium alkyls' eliminations at high pressure, the rates were off by a mean factor of 18.1 in ωB97M-V, 19.8 in PBE0-D3(BJ) and 86.0 in r²SCAN-D4. As free-energy barriers, in ωB97M-V, 8 differences between them of over 0.2 eV (0.68 on average) were 29% off, and 100% had the right sign. So ωB97M-V missed our pass mark (tenfold, with differences under 50% off and 85% right in sign). No transition metal's rate was checked, nor the slowing at low pressure. These rates aren't in the simulation.", "Sc(acac)3": {"fastest_at_400_°C": "Sc(acac)3 → Sc(CH3C(O)CHC(CH2)O)(acac) + Hacac", "log10 of a ceiling on the calculated channels' forward rate per second at 200, 300 and 400 °C": {"ωB97M-V": [-12.7, -7.0, -3.0], "PBE0-D3(BJ)": [-10.7, -5.3, -1.6], "r²SCAN-D4": [-11.4, -6.0, -2.1], "ωB97M(2)": [-13.0, -7.3, -3.2]}}, "Al(CH3)3": {"fastest_at_400_°C": "Al(CH3)3 → Al(CH3)2 + CH3", "log10 of a ceiling on the calculated channels' forward rate per second at 200, 300 and 400 °C": {"ωB97M-V": [-21.6, -14.8, -9.9], "PBE0-D3(BJ)": [-18.9, -12.6, -8.1], "r²SCAN-D4": [-17.6, -11.4, -7.1], "ωB97M(2)": [-21.1, -14.3, -9.6], "CCSD(T)": [-20.3, -13.7, -9.0]}}, "H2": {"fastest_at_400_°C": "H2 → 2 H", "log10 of a ceiling on the calculated channels' forward rate per second at 200, 300 and 400 °C": {"ωB97M-V": [-39.8, -31.6, -25.8], "PBE0-D3(BJ)": [-38.0, -30.1, -24.5], "r²SCAN-D4": [-39.4, -31.3, -25.6], "ωB97M(2)": [-39.8, -31.6, -25.8], "CCSD(T)": [-40.2, -31.9, -26.1]}}}}, "simulated_growth": {"about": "Simulated every 25 °C. Growth is the metal's atoms a nm² in the last cycle, and counts from 0.15. It's unlimited, as in chemical vapour deposition, if it's over 30 or if a dose of the precursor by itself still deposits over a quarter as much after 200 to 1,900 s of it, on the shared steps, which lack any traps or routes that this cycle's add. That deposit may then still be changing, by tenfold or more. What one reactant deposits otherwise is named at about that share, and etching is a net loss of the metal. Such rates assume an endless supply of gas. Self-limited growth needn't be saturated, since the cycle may clear the residues that stop a reactant by itself. A window is where growth is self-limited, the metal's share of the deposit is within 9 at.% of the film's, the precursor doesn't go on depositing with its residues, and no foreign solid is named. One is named only if it's favoured at the end of every dose (in unlimited growth, of the precursor's), among the elements and the incomplete set of compounds, nearly all binary, that were calculated. The face also has to hold over one atom a nm² of each of its foreign elements, even if only in whole ligands, so a solid may be favoured within a window too. Of several, the one that gains most for each of its atoms is named, though another may be more stable. All four functionals put every checked deposition from a halide, a carbonyl or RuO4 too far uphill, by about half of its enthalpy's mean size, so a lack of growth, or etching, may be false even where they agree.", "doubt": "The precursor's carbon has no sink in the model's main runs, so any that stays shuts the face, and limits the growth by assumption. A lack of deposition by the precursor alone, or a window's upper end, is therefore no sign that it's stable. In the other limit, if its carbon can also become graphite with no barrier, which may be too easy, the precursor alone still stops up to 650 °C in rev-vdW-DF2. Other residues, or fragments that don't reach bare C, can still shut the face, so that is no sign of stability either. Near or below the simulated amounts of O*, DFT's layers rebuild the face or react, so their saturation is unsure, and a real face may go on reacting.", "rev-vdW-DF2": {"outcomes": {"50 to 125 °C": "no growth of Al3Sc, with solid Sc2O3 favoured", "150 to 325 °C": "no growth of Al3Sc, with solid C favoured", "350 to 375 °C": "no growth of Al3Sc, with solid Al2O3 favoured; the co-reactant by itself, from the clean face, goes on depositing its own metal", "400 to 650 °C": "the cycles deposit an excess of the co-reactant's metal, with solid Al2O3 favoured; the co-reactant by itself, from the clean face, goes on depositing its own metal"}, "°C": [100, 150, 200, 250, 300, 350, 400], "Sc in a cycle": [0, 0, 0, 0, 0.0083, 0, 0], "Al in a cycle": [0, 0, 0.041, 0.5, 0.49, 0.15, 3.0], "Sc from the precursor alone, with no sink for its carbon": [0, 0, 0, 0, 0, 0, 0], "Sc from the precursor alone, if its residues can form solids, and its carbon graphite, with no barrier": [0, 0, 0, 0, 0, 0.016, 0.012], "atoms from Al(CH3)3 alone, in one dose after a long exposure of the clean face": [0, 0, 0, 0, 0, 0.24, 0.6], "still_changing_in_the_last_cycle": "175 to 200 and 300 to 350 °C", "C left in broken ligands by its first dose": [8.2, 8.1, 6.8, 6.8, 6.9, 7.2, 8.4], "at_375_°C_where_the_cycles_give_no_growth": {"left_on_each_nm2": {"Al*": 14, "O*": 13, "C*": 0.24, "C2*": 0.1}, "most_limiting_step": "The face is still slowly filling with O, of which the doses remove less than they bring."}}, "r²SCAN+rVV10": {"outcomes": {"50 to 150 °C": "no growth of Al3Sc, with solid Sc2O3 favoured", "175 to 250 °C": "no growth of Al3Sc, with solid C favoured", "275 to 375 °C": "the cycles deposit an excess of the co-reactant's metal, with solid C favoured; the co-reactant by itself, from the clean face, goes on depositing its own metal", "400 to 650 °C": "the cycles deposit an excess of the co-reactant's metal, with solid Al2O3 favoured; the co-reactant by itself, from the clean face, goes on depositing its own metal"}, "°C": [100, 150, 200, 250, 300, 350, 400], "Sc in a cycle": [0, 0, 0, 0, 0, 0.007, 0], "Al in a cycle": [0, 0, 0.11, 0.51, 2.4, 11, 70], "Sc from the precursor alone, with no sink for its carbon": [0, 0, 0, 0, 0, 0, 0.0094], "Sc from the precursor alone, if its residues can form solids, and its carbon graphite, with no barrier": [0, 0, 0, 0, 0, 0, 0.017], "atoms from Al(CH3)3 alone, in one dose after a long exposure of the clean face": [0, 0, 0, 0, 0.8, 7.5, 6.7], "still_changing_in_the_last_cycle": "200 °C", "C left in broken ligands by its first dose": [8.2, 8.1, 7.8, 6.7, 6.7, 6.8, 7.1], "at_250_°C_where_the_cycles_give_no_growth": {"left_on_each_nm2": {"Al*": 14, "O*": 4.8, "Al(CH3)*": 2.5, "Sc(acac)*": 0.94}, "most_limiting_step": "The face is still slowly filling with O, of which the doses remove less than they bring."}}, "optB88-vdW": {"outcomes": {"50 to 125 °C": "no growth of Al3Sc, with solid Sc2O3 favoured", "150 to 325 °C": "no growth of Al3Sc, with solid C favoured", "350 to 375 °C": "no growth of Al3Sc, with solid C favoured; the co-reactant by itself, from the clean face, goes on depositing its own metal", "400 to 450 °C": "the cycles deposit an excess of the co-reactant's metal, with solid C favoured; the co-reactant by itself, from the clean face, goes on depositing its own metal", "475 to 650 °C": "the cycles deposit an excess of the co-reactant's metal, with solid Al2O3 favoured; the co-reactant by itself, from the clean face, goes on depositing its own metal"}, "°C": [100, 150, 200, 250, 300, 350, 400], "Sc in a cycle": [0, 0, 0, 0, 0, 0, 0.0059], "Al in a cycle": [0, 0, 0, 0, 0, 0.011, 1.9], "Sc from the precursor alone, with no sink for its carbon": [0, 0, 0, 0, 0, 0, 0], "Sc from the precursor alone, if its residues can form solids, and its carbon graphite, with no barrier": [0, 0, 0, 0, 0, 0.019, 0.0071], "atoms from Al(CH3)3 alone, in one dose after a long exposure of the clean face": [0, 0, 0, 0, 0, 0.17, 0.97], "still_changing_in_the_last_cycle": "400 °C", "where_the_film_loses_almost_only_Al,_which_can't_last": "50 to 75 °C", "C left in broken ligands by its first dose": [8.3, 8.0, 6.9, 6.9, 6.8, 7.2, 8.8], "at_375_°C_where_the_cycles_give_no_growth": {"left_on_each_nm2": {"Al*": 14, "O*": 4.4, "C2*": 4.0, "C*": 1.0}, "most_limiting_step": "The face is still slowly filling with O, of which the doses remove less than they bring."}}, "RPBE": {"outcomes": {"50 to 100 °C": "no growth of Al3Sc", "125 to 275 °C": "no growth of Al3Sc, with solid C favoured", "300 to 325 °C": "no growth of Al3Sc; the co-reactant by itself, from the clean face, goes on depositing its own metal", "350 to 650 °C": "the cycles deposit an excess of the co-reactant's metal; the co-reactant by itself, from the clean face, goes on depositing its own metal"}, "°C": [100, 150, 200, 250, 300, 350, 400], "Sc in a cycle": [0, 0, 0, 0, 0, 0, 0], "Al in a cycle": [0, -0.0071, 0, 0, 0.35, 1.1, 1.9], "Sc from the precursor alone, with no sink for its carbon": [0, 0, 0, 0, 0, 0, 0], "Sc from the precursor alone, if its residues can form solids, and its carbon graphite, with no barrier": [0, 0, 0, 0, 0, 0, 0], "atoms from Al(CH3)3 alone, in one dose after a long exposure of the clean face": [0, 0, 0.025, 0, 0.16, 0.92, 1.9], "where_the_film_loses_almost_only_Al,_which_can't_last": "125 to 150 °C", "C left in broken ligands by its first dose": [0, 0, 0, 0, 0, 0, 0], "at_325_°C_where_the_cycles_give_no_growth": {"left_on_each_nm2": {"Al*": 14, "C*": 0.87}}}, "rev-vdW-DF2, if every adsorbate crowds every other": {"50 to 275 °C": "no growth of Al3Sc, with solid Sc2O3 favoured", "300 °C": "no growth of Al3Sc, with solid C favoured", "325 to 375 °C": "no growth of Al3Sc, with solid Sc2O3 favoured", "400 °C": "no growth of Al3Sc, with solid C favoured; the co-reactant by itself, from the clean face, goes on depositing its own metal", "425 to 450 °C": "no growth of Al3Sc, with solid Al2O3 favoured; the co-reactant by itself, from the clean face, goes on depositing its own metal", "475 to 650 °C": "the cycles deposit an excess of the co-reactant's metal, with solid Al2O3 favoured; the co-reactant by itself, from the clean face, goes on depositing its own metal"}}, "one_simulated_cycle": {"about": "Cycle 100 of rev-vdW-DF2's simulation at 400 °C, on each nm². Only the largest amounts are given.", "doses": [{"dose": "Sc(acac)3", "gases_given_off_less_taken_up": {"H2(g)": 0.02}, "left_after_its_purge": {"Al*": 14, "O*": 13, "C*": 0.17, "C2*": 0.14}, "change_in_solids": {}}, {"dose": "Al(CH3)3", "gases_given_off_less_taken_up": {"CH3(g)": 11, "Al(CH3)3(g)": -8.9, "AlH(CH3)2(g)": 5.8, "C2H2(g)": 1.7, "H2(g)": 0.68}, "left_after_its_purge": {"Al*": 14, "O*": 13, "Al(CH3)*": 0.75, "C2*": 0.26, "C*": 0.09}, "change_in_solids": {"Al(s)": 2.4}}, {"dose": "H2", "gases_given_off_less_taken_up": {"H2(g)": 0.32, "C2H2(g)": 0.27, "Al(CH3)3(g)": 0.089, "CH3CCH(g)": 0.032, "C2H4(g)": 0.021, "AlH(CH3)2(g)": 0.0061, "CH3(g)": 0.0052}, "left_after_its_purge": {"Al*": 14, "O*": 13, "C*": 0.23, "C2*": 0.086}, "change_in_solids": {"Al(s)": 0.65}}], "atoms_still_piling_up_in_each_cycle": {"O": 0.011}}, "simulated_window_up_to_400_°C": {"rev-vdW-DF2": "none", "r²SCAN+rVV10": "none", "optB88-vdW": "none", "RPBE": "none", "agreement": "No functional has one.", "rev-vdW-DF2, if every adsorbate crowds every other": "none"}}